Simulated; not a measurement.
{"formula": "SrSnO3", "space_group": "R-3c", "property": "spin–orbit splittings at the band edges", "method": {"name": "r²SCAN with spin–orbit coupling", "program": "dft", "known_error": "In our tests on 11 semiconductors with no atom heavier than tellurium, r²SCAN's split-off energies were typically 5% under the measured ones (in Carrier and Wei, arXiv:cond-mat/0403409), while its gaps are usually too narrow, and its spin splittings have had only one test against measurement (Sakano et al., arXiv:1205.3005)."}, "notes": ["The bands, and so the gap, were made self-consistent with spin–orbit coupling, with no atom moved.", "The crystal has an inversion, which with time reversal keeps every level twofold, so no band's spins are split.", "Coordinates of k are in the reciprocal axes of the conventional cell.", "The remaining notes are on the crystal's structure and ground state.", "The gap in r²SCAN is typically 20 to 30% too narrow, by our tests."], "values": {"r²SCAN_gap_without_the_coupling_eV": 2.56, "r²SCAN_gap_with_the_coupling_eV": 2.57, "valence_top_at": "zone-boundary point k = (0, 0.5, 1)", "conduction_bottom_at": "Γ", "valence_spin_splitting_meV": 0, "valence_spin_splitting_coefficient_α_eV_Å": 0, "conduction_spin_splitting_meV": 0, "conduction_spin_splitting_coefficient_α_eV_Å": 0}, "measured": ["Measured on SrSnO3 (Pnma): band gap 4.16 eV.", "Measured on SrSnO3 (Pnma): band gap 4.0 eV (approximate value).", "Measured on SrSnO3 (perovskite, Pnma): optical gap 4.06 eV."], "structure": {"cell": {"a": 5.75, "c": 13.9}, "sites": [["Sr", "6a", 0, 0, 0.25], ["Sn", "6b", 0, 0, 0], ["O", "18e", 0.4389, 0, 0.25]], "relaxed_in": "r²SCAN", "starting_structure": "a calculated one from the Open Quantum Materials Database"}, "ground_state": {"method": "r²SCAN", "program": "dft", "energy_above_hull_meV_per_atom": 0, "magnetic_order": "none"}, "notes_on_the_results": {"notes": ["Without the coupling, neither edge is a threefold level that lies clear of the other bands, so no split-off energy is given."]}, "run_times": {"this_property": ["r²SCAN+SOC single point with band energies (10 atoms, 4×4×4 k-mesh, with a search for the band edges over many further k-points): 7 s on 16 vCPUs (AMD EPYC)."]}}